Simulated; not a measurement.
{"formula": "Li2Sr3Si2", "space_group": "Pbcm", "property": "refractive index and optical absorption", "method": {"name": "r²SCAN by independent particles, moved to HSE06's gap, without excitons, local fields, phonons or spin–orbit coupling", "program": "dft", "known_error": "In our tests on 54 crystals with direct gaps over 1.2 eV, it missed the refractive index measured below the gap by 3% on average, while Abbe numbers were about a quarter too high, and absorption near the edge was often only half the measured."}, "structure": {"cell": {"a": 5.976, "b": 8.553, "c": 14.706}, "sites": [["Li", "8e", 0.1073, 0.0361, 0.0843], ["Sr", "4d", 0.1595, 0.7432, 0.25], ["Sr", "8e", 0.387, 0.1179, 0.6086], ["Si", "4c", 0.8433, 0.25, 0], ["Si", "4d", 0.3226, 0.0953, 0.25]], "relaxed_in": "r²SCAN", "starting_structure": "a calculated one from the Alexandria database"}, "values": {"refractive_index_at_long_wavelengths": 3.66, "electronic_permittivity": 13.4, "refractive_index_at_589_nm": 4.4, "refractive_index_at_589_nm_by_polarisation": {"along a": 5.29, "along b": 3.94, "along c": 3.82}, "birefringence_at_long_wavelengths": 0.194, "birefringence_at_589_nm": 1.462, "abbe_number": null, "onset_of_direct_absorption_at_1_per_μm_eV": 1.18, "onset_above_band_gap_eV": 0.46, "onset_of_direct_absorption_at_10_per_μm_eV": 1.44, "direct_absorption_at_589_nm_per_μm": 66, "efficiency_of_an_ideal_solar_cell_0.5_μm_thick_by_direct_absorption_percent": 17.1}, "ground_state": {"method": "r²SCAN", "program": "dft", "energy_above_hull_meV_per_atom": 16, "magnetic_order": "none"}, "notes_on_the_results": {"notes": ["Every transition is moved up by 0.12 eV, which makes the least direct gap 0.71 eV, as in HSE06. That is also its band gap.", "The transition across r²SCAN's least direct gap, at Γ, is forbidden or nearly so: its Kane energy 2|p|²/m is under 0.01 eV. The first transition at that point whose mean Kane energy is 1 eV or more lies 0.46 eV higher.", "Direct absorption that is under 1 per μm, but can still matter in a thick piece, begins at the least direct gap of 0.71 eV.", "The polarisations' onsets lie close together: their spread, from where one reaches 1 per μm to where all do, is 0.04 eV.", "Up to 8 eV, the mean ε₂, smoothed by 0.1 eV, has a peak of 26 at 2.1 eV.", "Light of 589 nm lies above the direct gap, so the index there is the real part of a complex one, which we haven't tested and which can change fast with the wavelength. The mean index doesn't rise from 656 nm to 486, where it is 5.01 and 2.75, so it has no Abbe number.", "Sunlight (AM1.5G) offers 60.1 mA/cm² above the band gap of 0.71 eV, of which a film 500 nm thick on a mirror, with no reflection at its front, absorbs 43.6. With only the radiative loss of a perfect absorber with that gap, a film's efficiency would be 17.1%.", "The onsets share the error of HSE06's gap. In our tests on 27 semiconductors to which it gave under 1 eV, HSE06 missed the measured gap by 0.2 eV on average.", "The remaining notes are on the crystal's structure and ground state.", "At its size, the gap in r²SCAN is typically 20 to 40% too narrow, by our tests, and can be under half the real one."]}, "run_times": {"this_property": ["HSE06 single point with band energies (28 atoms, 18 k-points, bands at 7 k-points): 28 s on 32 vCPUs (Intel Xeon).", "r²SCAN single point with independent-particle optics (28 atoms, 40 k-points, 20-point k-mesh for the optics, 282 bands, k·p interpolation between the k-points): 87 s on 16 vCPUs (Intel Xeon).", "r²SCAN single point with independent-particle optics (28 atoms, 40 k-points, 1 k-point for the optics, 103 empty bands): 11 s on 16 vCPUs (AMD EPYC).", "Together these used 41 vCPU-minutes."]}}